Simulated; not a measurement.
{"formula": "BaSc2Se4", "space_group": "Pnma", "property": "effective masses", "method": {"name": "r²SCAN+rVV10 without spin–orbit coupling or phonons, as the bare bands' conductivity masses, averaged over each edge's carriers at 300 K", "program": "The DFT code and BoltzTraP2 26.3.1", "known_error": "In our tests against HSE06 with spin–orbit coupling, r²SCAN's mean masses were 8% off for the electrons of 12 semiconductors and 13% off for the holes of nine, which were mostly too light."}, "notes": ["A carrier's mass is the harmonic mean over directions.", "The distance to the next band is the least at one k-point, among the states within 0.1 eV of the edge.", "The remaining notes are on the crystal's structure and ground state.", "The gap in r²SCAN+rVV10 is typically 20 to 30% too narrow, by our tests."], "values": {"electron_mass_mₑ": 0.59, "electron_masses_by_direction_mₑ": {"along b": 0.31, "along c": 0.84, "along a": 1.4}, "electron_density_of_states_mass_mₑ": 0.69, "effective_density_of_conduction_states_at_300_K_per_cm3": 1.4e+19, "conduction_bottom_at": "Γ", "distance_to_the_next_conduction_band_eV": 0.19, "hole_mass_mₑ": 0.64, "hole_masses_by_direction_mₑ": {"along a": 0.3, "along c": 1.2, "along b": 1.7}, "hole_density_of_states_mass_mₑ": 0.92, "effective_density_of_valence_states_at_300_K_per_cm3": 2.2e+19, "valence_top_at": "Γ", "distance_to_the_next_valence_band_eV": 0.04}, "structure": {"cell": {"a": 12.41, "b": 3.99, "c": 14.486}, "sites": [["Ba", "4c", 0.239, 0.25, 0.1679], ["Sc", "4c", 0.0604, 0.25, 0.3923], ["Sc", "4c", 0.0781, 0.25, 0.9015], ["Se", "4c", 0.0834, 0.25, 0.5748], ["Se", "4c", 0.2955, 0.25, 0.85], ["Se", "4c", 0.3797, 0.25, 0.5236], ["Se", "4c", 0.474, 0.25, 0.2837]], "relaxed_in": "r²SCAN+rVV10", "starting_structure": "a calculated one from the Alexandria database"}, "ground_state": {"method": "r²SCAN+rVV10", "program": "dft", "energy_above_hull_meV_per_atom": 0, "magnetic_order": "none"}, "run_times": {"this_property": ["r²SCAN+rVV10 single point with band energies, 6 runs (28 atoms, 12 k-points): from 16 s (bands at 24 k-points) to 2.5 min (bands at 320 k-points) on 16 vCPUs (AMD EPYC), summing to 9.6 min.", "BoltzTraP2, band interpolation and Boltzmann transport (28 atoms, 10 bands, 514 irreducible k-points): 9 s on 4 vCPUs (AMD EPYC).", "Together these used 2.6 vCPU-hours."]}}